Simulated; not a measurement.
{"formula": "SrAg2Si2", "space_group": "I4/mmm", "property": "shifts of the vibrations at Γ with pressure", "method": {"name": "harmonic modes at Γ, from force constants by perturbation theory in r²SCAN, in cells with 2% less and more volume, with the shape and atoms relaxed", "program": "The DFT code, with our own scripts for the modes and their slopes", "known_error": "In our only test on a metal, Sb, the slope was nearly twice the measured one, while in 14 insulators without moments, half of 62 measured slopes, all under 10 cm⁻¹ per GPa, were met within 0.4."}, "notes": ["A Grüneisen parameter is −d ln ν/d ln V, and a slope is that times the frequency over the bulk modulus, both at zero pressure and 0 K.", "In our tests, two codes' Grüneisen parameters differed by up to 0.15 for lines above 170 cm⁻¹, and mostly by up to 0.4 for those from 90 to 150, and none under 90 was compared. For a line near 90 cm⁻¹ that pressure softens fast, they were −5.9 and −4.4.", "In our tests on 20 non-magnetic metals in r²SCAN, 1.5 times the k-points along each axis changed the highest line's Grüneisen parameter by 3% or less in 18, and by 10 and 14% in the other two.", "The k-points can move a metal's low modes far: in our tests a denser mesh raised one by half in one metal, and made a large imaginary one real in another."], "caution": "Some of these results are doubtful; see the notes after them.", "structure": {"cell": {"a": 4.386, "c": 10.506}, "sites": [["Sr", "2a", 0, 0, 0], ["Ag", "4d", 0, 0.5, 0.25], ["Si", "4e", 0, 0, 0.3891]], "relaxed_in": "r²SCAN", "starting_structure": "a measured one from the Crystallography Open Database"}, "values": {"highest_mode_slope_cm-1_per_GPa": 9.0, "highest_mode_gruneisen_parameter": 1.69, "least_gruneisen_parameter_of_modes_from_50_cm-1": 1.48, "modes": [{"frequency_cm-1": 87, "symmetry": "Eg", "allowed_in": "Raman", "gruneisen_parameter": 2.7, "slope_cm-1_per_GPa": 3.1, "kinetic_energy_and_motion": "Ag 93%"}, {"frequency_cm-1": 93, "symmetry": "B1g", "allowed_in": "Raman", "gruneisen_parameter": 2.1, "slope_cm-1_per_GPa": 2.5, "kinetic_energy_and_motion": "Ag 100%"}, {"frequency_cm-1": 118, "symmetry": "Eu", "allowed_in": "infrared", "gruneisen_parameter": 2.1, "slope_cm-1_per_GPa": 3.2, "kinetic_energy_and_motion": "Sr 64%, Ag 34%"}, {"frequency_cm-1": 136, "symmetry": "A2u", "allowed_in": "infrared", "gruneisen_parameter": 1.9, "slope_cm-1_per_GPa": 3.4, "kinetic_energy_and_motion": "Sr 75%, Ag 21%"}, {"frequency_cm-1": 207, "symmetry": "A2u", "allowed_in": "infrared", "gruneisen_parameter": 2.07, "slope_cm-1_per_GPa": 5.5, "kinetic_energy_and_motion": "Si 81%, Ag 19%; shifts Si₂ groups"}, {"frequency_cm-1": 221, "symmetry": "Eu", "allowed_in": "infrared", "gruneisen_parameter": 2.18, "slope_cm-1_per_GPa": 6.2, "kinetic_energy_and_motion": "Si 82%; shifts Si₂ groups"}, {"frequency_cm-1": 255, "symmetry": "Eg", "allowed_in": "Raman", "gruneisen_parameter": 1.48, "slope_cm-1_per_GPa": 4.9, "kinetic_energy_and_motion": "Si 93%; turns Si₂ groups"}, {"frequency_cm-1": 410, "symmetry": "A1g", "allowed_in": "Raman", "gruneisen_parameter": 1.69, "slope_cm-1_per_GPa": 9.0, "kinetic_energy_and_motion": "Si 100%; stretches Si–Si"}], "bulk_modulus_GPa": 77, "percent_change_of_axes_for_1_percent_of_volume": {"a": 0.38, "c": 0.24}}, "ground_state": {"method": "r²SCAN", "program": "dft", "energy_above_hull_meV_per_atom": 9, "magnetic_order": "none"}, "notes_on_the_results": {"notes": ["If it's really a metal, free electrons largely hide the infrared lines.", "A separate calculation of its harmonic spectrum, by frozen waves, found no imaginary mode at its own wavevectors."]}, "run_times": {"this_property": ["r²SCAN relaxation in a fixed cell, 5 runs (5 atoms, 864 k-points): from 10 s (1 step) to 18 s (3 steps) on 4 vCPUs (AMD EPYC), summing to 70 s.", "r²SCAN DFPT Γ-point phonons with their ground state, 3 runs (5 atoms, 864 k-points): 81 s to 2.5 min each on 16 vCPUs, summing to 5.7 min.", "Together these used 95 vCPU-minutes."]}}